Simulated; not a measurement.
{"formula": "MgAl2TeO6", "space_group": "C2/c", "property": "lattice thermal conductivity", "of": {"temperature_K": 300}, "method": {"name": "the phonons' Boltzmann equation with three-phonon, four-phonon and isotope scattering, and wave-like tunnelling between branches, on forces from r²SCAN", "program": "The DFT code, phono3py 4.13 and FourPhonon 1.3, with our own scripts for the force constants", "known_error": "In our test of r²SCAN near 300 K on 44 crystals that are bonded in three dimensions, it lay typically 13% above single crystals' measured values and 50% above polycrystals', and one in ten was off by a factor of 2."}, "notes": ["The crystal is taken as perfectly ordered, and any mixing of its elements on one kind of site, as in a solid solution, would usually lower the conductivity, and greatly if their masses differ widely.", "The conductivity is a mean over directions, for the perfect lattice as it is at 0 K, whether or not that survives to this temperature.", "The force constants were fitted to the forces in 70 randomly displaced supercells, with Born charges found by perturbation theory with r²SCAN.", "The strongest bonds set the cubic forces' share, which says little of a loosely held atom.", "The carriers' medians are weighted by the heat that each mode carries, and that of the free path needn't be the product of the other two. These medians follow whichever modes still carry the heat, so more scattering can raise them.", "Branches are counted from the lowest at each wavevector.", "The phonons' mesh has 350 wavevectors, and a listed mode's share of the heat is that of all its equivalent wavevectors together. The modes nearest Γ also stand for the longer waves that the mesh misses, so their shares, and those of the lowest frequencies, depend on the mesh.", "Tunnelling between branches is in the conductivity, and is left out of the shares of the heat and of the medians.", "An element's sites are numbered in the order in which the structure lists them.", "Wavevectors q are in the reciprocal axes of the conventional cell.", "The values leave out spin–orbit coupling.", "The remaining notes are on the crystal's structure and ground state.", "The gap in r²SCAN is typically 20 to 30% too narrow, by our tests."], "structure": {"cell": {"a": 10.083, "b": 8.618, "c": 5.475, "beta": 104.35}, "sites": [["Mg", "4e", 0, 0.0938, 0.25], ["Al", "8f", 0.2089, 0.405, 0.2597], ["Te", "4e", 0, 0.7186, 0.25], ["O", "8f", 0.1047, 0.1087, 0.6469], ["O", "8f", 0.1198, 0.2398, 0.1125], ["O", "8f", 0.1653, 0.4454, 0.54]], "relaxed_in": "r²SCAN", "starting_structure": "a calculated one from the Alexandria database"}, "values": {"conductivity_W_per_m_K": 9.4, "conductivity_by_axis_W_per_m_K": {"a": 9.2, "b": 7.6, "c": 11}, "principal_conductivities_W_per_m_K": [7.6, 9.2, 12], "isotopically_pure_conductivity_W_per_m_K": 9.5, "conductivity_in_100_nm_grains_W_per_m_K": 5.6, "conductivity_by_axis_within_one_100_nm_grain_W_per_m_K": {"a": 5.2, "b": 4.3, "c": 7.5}, "frequency_below_which_heat_is_carried_in_100_nm_grains_cm-1": {"50%": 91, "90%": 297}, "percent_of_heat_by_the_lowest_three_branches_in_100_nm_grains": 62, "lattice_thermal_diffusivity_mm2_per_s": 3.7, "isochoric_heat_capacity_MJ_per_m3_K": 2.54, "heat_carriers": {"median_free_path_nm": 61, "median_speed_km_per_s": 3.4, "median_lifetime_ps": 15, "percent_of_heat_capacity_that_carries_half_the_heat": 0.66}, "frequency_below_which_heat_is_carried_cm-1": {"50%": 67, "90%": 212}, "percent_of_heat_by_frequency_cm-1": {"0 to 50": 35, "50 to 100": 38, "100 to 150": 10, "150 to 200": 6, "200 to 250": 3, "250 to 300": 2, "300 to 350": 1, "over 350": 4}, "percent_of_heat_by_branch": {"1": 30, "2": 29, "3": 18, "4": 2, "5": 2, "6": 1, "7 to 60": 18}, "modes_that_carry_the_most_heat": [{"branch": 2, "at": "q = (1/5, 0, 0)", "equivalent_wavevectors": 2, "frequency_cm-1": 29, "speed_km_per_s": 4.3, "lifetime_ps": 120, "percent_of_heat": 3.7}, {"branch": 3, "at": "q = (1/5, 0, 0)", "equivalent_wavevectors": 2, "frequency_cm-1": 43, "speed_km_per_s": 6.1, "lifetime_ps": 50, "percent_of_heat": 3.2}, {"branch": 2, "at": "q = (0, 1/5, 0)", "equivalent_wavevectors": 2, "frequency_cm-1": 34, "speed_km_per_s": 4.3, "lifetime_ps": 83, "percent_of_heat": 3.2}, {"branch": 1, "at": "q = (1/5, 0, 0)", "equivalent_wavevectors": 2, "frequency_cm-1": 26, "speed_km_per_s": 3.8, "lifetime_ps": 130, "percent_of_heat": 3.1}, {"branch": 2, "at": "q = (0, 0, 1/7)", "equivalent_wavevectors": 2, "frequency_cm-1": 38, "speed_km_per_s": 4.2, "lifetime_ps": 67, "percent_of_heat": 2.8}, {"branch": 3, "at": "q = (0, 1/5, 0)", "equivalent_wavevectors": 2, "frequency_cm-1": 46, "speed_km_per_s": 5.8, "lifetime_ps": 39, "percent_of_heat": 2.8}, {"branch": 3, "at": "q = (1/5, 1/5, 0)", "equivalent_wavevectors": 4, "frequency_cm-1": 67, "speed_km_per_s": 5.9, "lifetime_ps": 22, "percent_of_heat": 2.6}, {"branch": 1, "at": "q = (1/5, 1/5, 0)", "equivalent_wavevectors": 4, "frequency_cm-1": 30, "speed_km_per_s": 3.0, "lifetime_ps": 82, "percent_of_heat": 2.6}], "heat_capacity_weighted_anharmonic_linewidth_percent_of_frequency": 1.4, "cubic_forces_at_classical_thermal_displacements_percent_of_harmonic": 14, "four_phonon_percent_of_heat_carrying_phonons_scattering": 4, "tunnelling_percent_of_conductivity": 5}, "ground_state": {"method": "r²SCAN", "program": "dft", "energy_above_hull_meV_per_atom": 72, "magnetic_order": "none"}, "notes_on_the_results": {"notes": ["The direction of the lowest principal value lies along b.", "The conductivity would be 4% higher without four-phonon scattering, and unchanged in the relaxation-time approximation.", "Our own correction for the longest sound waves, which phono3py's mesh samples poorly, gives 16% of the conductivity.", "The grains' walls are taken to scatter every phonon. The conductivity in grains includes 0.46 W/(m K) of tunnelling, which was calculated again with the walls' scattering added to the modes' widths. The values by axis within one grain include tunnelling.", "Tunnelling isn't calculated again for the mean values without four-phonon scattering and with one isotope of each element, but is held at 0.46 W/(m K).", "By the fitted force constants, the lowest optical mode at Γ is 103 cm⁻¹, with 36% of its kinetic energy on Te, 34% on O (15% on O3 and 10% on O2) and 22% on Al; and the lowest mode of the waves that double the cell, at q = (1/2, 1/2, 0), is 65 cm⁻¹, with 44% of its kinetic energy on Te, 29% on O (12% on O1) and 18% on Al. A mode can be low because its atoms are heavy, so these shares needn't show which atom is held most loosely.", "A separate calculation of its harmonic spectrum, by frozen waves, found no imaginary mode at its own wavevectors."]}, "run_times": {"this_property": ["Drawing of randomly displaced supercells: 3 s on 4 vCPUs (Intel Xeon).", "r²SCAN single point, 14 runs: from 11 s (60 atoms, 4 k-points) to 20 s (100 atoms, 2 k-points) on 4 vCPUs (AMD EPYC), summing to 3.6 min.", "r²SCAN single point, 60 runs: from 7 s (60 atoms, 2×2×2 k-mesh) to 27 s (100 atoms, 4 k-points) on 16 vCPUs (AMD EPYC), summing to 11 min.", "r²SCAN DFPT permittivity and Born charges with their ground state (20 atoms, 48 k-points, further k-points of its own for the field's response): 11 s on 16 vCPUs (AMD EPYC).", "phono3py and FourPhonon, phonon Boltzmann transport with three-phonon scattering and randomly sampled four-phonon processes, after a fit of force constants to given forces (20 atoms, 350 three-phonon q-points): 4.8 min on 16 vCPUs (Intel Xeon).", "Together these used 4.5 vCPU-hours."]}}